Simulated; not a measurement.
{"formula": "SrY2Ge2", "space_group": "P4/mbm", "property": "relaxed structure and formation energy", "method": {"name": "r²SCAN", "program": "dft", "known_error": "On alloys and other crystals with few anions or none in our tests, it missed measured formation enthalpies by 0.05 eV per atom and volumes by 1.5% on average. Its competing phases and elements may have used any of our builds. Put on one zero, their energies agreed within 0.13 meV per atom in nine of ten, but about one magnetic run in fifty ended in another state."}, "notes": ["A learned potential took the relaxation's first steps, and DFT finished it. No distortion of lower symmetry was looked for, except any that an order of spins or orbitals brings, so the crystal may be unstable against one.", "The hull is built from a list of measured and predicted phases of these elements, in the same method. Most of those were relaxed by a learned potential and then loosely by DFT, which in a few left the potential's cell as it was.", "In our tests the cohesive energies of 22 transition metals missed by 0.4 eV per atom on average, and a compound carries its elements' errors in proportion.", "The states at the Fermi level are averaged over about 0.1 eV.", "Our list of phases has no other structure of this formula, so none was compared."], "values": {"formation_energy_eV_per_atom": -0.68, "energy_above_hull_meV_per_atom": 223, "cohesive_energy_eV_per_atom": 4.24, "band_gap_eV": 0.0, "states_at_fermi_level_per_eV_per_atom": 0.34, "unenhanced_sommerfeld_coefficient_mJ_per_K2_per_mol_of_atoms": 0.8, "density_g_per_cm3": 5.18, "volume_Å3_per_atom": 26.35, "magnetic_order": "none", "dimensions_of_bonding": 3, "is_polar": false, "nearest_neighbours_Å": {"Ge–Ge": 2.54, "Sr–Ge": 3.13, "Y–Ge": 3.17}, "neighbours": {"Y": "6 Ge at 3.17 Å and 4 Sr at 3.60 Å", "Sr": "4 Ge at 3.13 Å and 8 Y at 3.60 Å", "Ge": "1 Ge at 2.54 Å, 2 Sr at 3.13 Å and 6 Y at 3.17 Å"}, "shortest_distances_of_other_pairs_Å": {"Y–Y": 3.85}, "lowest_mixture_of_other_formulas": [{"formula": "Y4Ge3", "space_group": "I-43d", "share_of_atoms": 0.7, "formation_energy_eV_per_atom": -1.013, "structure_is_by_analogy": true}, {"formula": "Sr2Ge", "space_group": "Pnma", "share_of_atoms": 0.3, "formation_energy_eV_per_atom": -0.649, "structure_is_from": "the Materials Project"}], "energy_above_that_mixture_meV_per_atom": 223}, "structure": {"cell": {"a": 7.794, "c": 4.337}, "sites": [["Y", "4g", 0.1746, 0.6746, 0], ["Sr", "2b", 0, 0, 0.5], ["Ge", "4h", 0.3846, 0.8846, 0.5]], "relaxed_in": "r²SCAN", "before_relaxation": {"source": "a guess, made by putting other elements into a known structure and scaling its cell", "space_group": "P4/mbm", "cell": {"a": 7.616, "c": 4.447}, "sites": [["Y", "4g", 0.1778, 0.6778, 0], ["Sr", "2b", 0, 0, 0.5], ["Ge", "4h", 0.3773, 0.8773, 0.5]]}}, "notes_on_the_results": {"notes": ["The formation energy is relative to fcc Sr (ferromagnetic in r²SCAN, unlike the real metal; the moments lower that metal by about 8 meV per Sr atom), hcp Y (ferromagnetic in r²SCAN, unlike the real metal; the moments lower that metal by about 40 meV per Y atom) and diamond Ge.", "No lower state came from starting with parallel spins."]}, "run_times": {"relaxation_and_ground_state": ["The learned potential PET-MAD, first guess at the structure, which DFT may not use (10 atoms): 10 s on 4 vCPUs (AMD EPYC).", "r²SCAN single point, 5 runs (10 atoms): from 6 s (128 k-points, light settings) to 13 s (128 k-points, spin-polarised, light settings) on 4 vCPUs (AMD EPYC), summing to 48 s.", "r²SCAN relaxation (10 atoms, 160 k-points, 5 steps): 9 s on 16 vCPUs (AMD EPYC).", "r²SCAN single point with band energies (10 atoms, 225 k-points, bands at 108 k-points): 8 s on 16 vCPUs (AMD EPYC).", "Together these used 8.4 vCPU-minutes."]}}